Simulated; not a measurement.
{"formula": "Ca3Ti2O7", "space_group": "Pbcn", "property": "effective masses", "method": {"name": "r²SCAN without spin–orbit coupling or phonons, as the bare bands' conductivity masses, averaged over each edge's carriers at 300 K", "program": "The DFT code and BoltzTraP2 26.3.1", "known_error": "We have no test on bands as narrow as its holes', whose masses depend strongly on the functional, and whose real carriers often hop as small polarons, while in our tests the electrons' masses of 12 semiconductors were 8% off HSE06's."}, "notes": ["A carrier's mass is the harmonic mean over directions.", "The distance to the next band is the least at one k-point, among the states within 0.1 eV of the edge.", "Values are capped at 50 mₑ. A heavier mass is only rough, and the interpolation's noise can make it far too light.", "Coordinates of k are in the reciprocal axes of the conventional cell.", "The remaining notes are on the crystal's structure and ground state.", "The gap in r²SCAN is typically 20 to 30% too narrow, by our tests."], "structure": {"cell": {"a": 19.368, "b": 5.44, "c": 5.439}, "sites": [["Ca", "4c", 0, 0.245, 0.25], ["Ca", "8d", 0.1874, 0.2598, 0.2068], ["Ti", "8d", 0.0998, 0.2521, 0.7318], ["O", "4c", 0, 0.8155, 0.25], ["O", "8d", 0.0857, 0.4633, 0.0376], ["O", "8d", 0.1111, 0.04, 0.4594], ["O", "8d", 0.1978, 0.3119, 0.7671]], "relaxed_in": "r²SCAN", "starting_structure": "a calculated one from the Open Quantum Materials Database"}, "values": {"electron_mass_mₑ": 1.1, "electron_masses_by_direction_mₑ": {"along c": 0.62, "along b": 0.89, "along a": 26}, "electron_density_of_states_mass_mₑ": 2.0, "effective_density_of_conduction_states_at_300_K_per_cm3": 7.2e+19, "conduction_bottom_at": "Γ", "distance_to_the_next_conduction_band_eV": 0.0, "hole_mass_mₑ": 6.9, "hole_masses_by_direction_mₑ": {"along b": 4.6, "along c": 4.9, "along a": "over 50"}, "hole_density_of_states_mass_mₑ": 11, "effective_density_of_valence_states_at_300_K_per_cm3": 9.3e+20, "valence_top_at": "near k = (0.33, 0.5, 0.38)", "distance_to_the_next_valence_band_eV": 0.0}, "ground_state": {"method": "r²SCAN", "program": "dft", "energy_above_hull_meV_per_atom": 13, "magnetic_order": "none"}, "notes_on_the_results": {"notes": ["Holes, whose edge lies at a point near k = (0.33, 0.5, 0.38): 4.62 mₑ along b, 4.86 along c and over 78 along a, with a harmonic mean of 6.89. Their density-of-states mass, with all bands and valleys, is 11.1 mₑ. Two bands meet at the edge, to within 5 meV."]}, "run_times": {"this_property": ["r²SCAN single point with band energies, 5 runs (48 atoms, 18 k-points): from 20 s (bands at 32 k-points) to 2.3 min (bands at 320 k-points) on 16 vCPUs (AMD EPYC), summing to 6.9 min.", "r²SCAN single point with band energies (48 atoms, 18 k-points, bands at 1 k-point): 25 s on 4 vCPUs (AMD EPYC).", "BoltzTraP2, band interpolation and Boltzmann transport (48 atoms, 23 bands, 346 irreducible k-points): 6 s on 4 vCPUs (Intel Xeon).", "Together these used 1.9 vCPU-hours."]}}